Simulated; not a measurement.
{"formula": "Mn4Ir2GaSi", "space_group": "P-4m2", "property": "Bader charges", "method": {"name": "r²SCAN, with Bader's analysis of the density", "program": "our DFT code", "known_error": "In our tests on over 100 crystals, our DFT code's and VASP's mean charges of an element differed by 0.01 e in the median, and by about 0.3 e at most, in perchlorates, where our DFT code's match a calculation with all the electrons."}, "notes": ["Sites are numbered by element in the order of the structure's list, and are given only where an element's atoms differ by 0.05 e or more.", "A Bader charge is not an oxidation state: in a salt it's usually smaller, and in an alloy it also counts how the atoms share the space.", "Our own script averages the atoms' charges, and gives any maximum of the density on a bond between two like atoms of a non-metal or metalloid to those atoms.", "Electrons between the atoms, as in an electride, count as an atom's unless the density has a maximum there.", "The values leave out spin–orbit coupling.", "The remaining notes are on the crystal's structure and ground state.", "r²SCAN can give a metal moments that are too large, or that the real one lacks, and can choose the wrong order.", "r²SCAN's large moments on Mn made several metals' volumes over 5% too large in our tests."], "caution": "The crystal's structure or ground state is in some doubt; see the notes after the results.", "structure": {"cell": {"a": 3.839, "c": 7.284}, "sites": [["Mn", "1a", 0, 0, 0], ["Mn", "1c", 0.5, 0.5, 0.5], ["Mn", "2g", 0, 0.5, 0.2529], ["Ir", "2g", 0, 0.5, 0.7399], ["Ga", "1b", 0.5, 0.5, 0], ["Si", "1d", 0, 0, 0.5]], "relaxed_in": "r²SCAN", "starting_structure": "a calculated one from the Open Quantum Materials Database"}, "values": {"mean_charges_e": {"Mn": 0.63, "Ir": -1.44, "Ga": 0.21, "Si": 0.18}, "charges_of_unlike_sites_e": {"Mn1": 0.61, "Mn2": 0.69, "Mn3": 0.6}, "mean_basin_volumes_Å3": {"Mn": 10.6, "Ir": 19.8, "Ga": 12.6, "Si": 12.6}}, "ground_state": {"method": "r²SCAN", "program": "our DFT code", "energy_above_hull_meV_per_atom": 4, "magnetic_order": "ferrimagnetic"}, "notes_on_the_results": {"notes": ["The remaining notes are on the crystal's structure and ground state.", "The crystal's relaxation moved far from the starting structure."]}, "run_times": {"this_property": ["Our DFT code, r²SCAN single point with Bader charges (8 atoms, 810 k-points, spin-polarised): 98 s on 4 vCPUs (AMD EPYC)."]}}